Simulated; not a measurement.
{"material": "HfO2, as a (111) film at +3% biaxial strain", "series": ["Fluorite oxides, in a cell of 32 formula units, as a (111) film at +3% strain: the host changes", "HfO2, in a cell of 32 formula units, as a film at +3% strain: the film's plane changes", "HfO2, in a cell of 32 formula units, as a (111) film: the strain changes"], "method": "Plane-wave PAW DFT in our DFT code, with static nuclei, in a neutral periodic cell of 32 formula units, Hf32O64. Structures were searched with the learned potential PET-MAD, which also proposed the steps, and relaxed on r²SCAN+rVV10's forces at the k-point (¼, ¼, ¼). Values in r²SCAN, PBEsol and LDA are each relaxed again in that functional, on its own lattice, and HSE06's are single points on the r²SCAN+rVV10 structures. Energies, gaps and charges are taken on four k-points that include Γ, after a search for lower electronic states, which also tries spin in the main method, and in the others if the gap is narrow. A gap is between the last filled and the first empty level there, a defect's included. The smooth cutoff is centred at 570 eV, or 510 eV in HSE06. The film is a bulk cell with no surfaces, whose plane is held at this strain from the same composition's stress-free polar phase (positive is tensile). It can stretch and shear out of that plane. The polar phase's long axis is a, its polar and spacer layers alternate along b, and its polar axis is c. Space groups are those of the pure oxides. Each phase was tested for a plateau by relaxing its atoms further, towards 0.001 eV/Å, and then its cell if they moved, and any fall of over 0.5 meV per formula unit was kept. Coordinations are Hoppe's effective ones, with their weighted bond lengths. Each rival phase is clamped to the same plane, in the lowest of the orientations that fit it best. The polar phase has the film's named orientation, and is listed again in its own lowest one, which is the fair match for its rivals. Lattices are in the first one's axes. The other methods keep the main one's orientations, which needn't be their lowest, as the functionals differ in how far they favour a denser one. A phase that wasn't found may last in an orientation that fits less well. Two cells' levels are lined up by the mean electrostatic potential at their O atoms. There is no vibrational, surface or interface energy.", "known_errors": ["The checks against measurements give mean differences, for r²SCAN+rVV10 unless another method is named. Our marks were set beforehand. A value's is in brackets, and changes between compositions or stresses have to be within 50% of their size, with 80% going the right way.", "The polar phase's lattice constants, against measured ones of HfO2 with Ce, Y or Zr and of ZrO2: 0.6% off on 16 values (mark 1%). This met our marks.", "The HSE06 gap, against a film of Hf0.5Zr0.5O2: 6% too high on 1 value (mark 10%). This met our marks.", "The tetragonal phase's energy over the monoclinic's at 0 K, against the heats of that change in hot HfO2 and ZrO2: 28% too high on 2 values (mark 30%); the change is 98% off. This missed our marks.", "Whether the dopants with which one lab found a high remanent polarisation (Y, La, Sr, Ba, Nd, Sm and Er) favour polar over monoclinic HfO2, at 6.25%, more than those with a low one (Al, Ga, In, Mg, Co and Ni): 42 of 42 pairs go the right way. This met our marks. The order within either group wasn't tested.", "Which way HfO2's phases move with more Y, Sr, Ba, Mg or Ce, against experiment: 5 of 6 go the right way. This met our marks. The wrong one is Mg's.", "Other dopants weren't checked, nor the effects of vacancies or strain.", "VASP's r²SCAN+rVV10 differs by 6% on 23 energies (of 36 meV per formula unit on average).", "In undoped crystals, on 33 energies (of 47 meV per formula unit on average), the differences from the RPA are 6% for r²SCAN+rVV10, 33% for r²SCAN, 13% for PBEsol, 35% for LDA and 50% for HSE06.", "A doped cell's stress-free phases are searched twice, the second time harder. So a lower form may remain.", "Another quasi-random arrangement of the dopants changed 84 energies between phases by 24% on average, and 28 meV per formula unit at most."], "energy_over_the_polar_phase_meV_per_formula_unit": {"monoclinic (P2₁/c)": {"r²SCAN+rVV10": -53.2, "r²SCAN": -56.9, "PBEsol": -59.5, "LDA": -56.9, "HSE06": -43.6, "methods_agree_on_the_sign": "yes"}, "antipolar orthorhombic (Pbca)": {"r²SCAN+rVV10": -0.8, "r²SCAN": 6.0, "PBEsol": 0.6, "LDA": -3.5, "HSE06": 5.8, "methods_agree_on_the_sign": "no"}, "non-polar orthorhombic (Pbcn)": {"r²SCAN+rVV10": 26.5, "r²SCAN": -10.4, "PBEsol": 25.9, "LDA": 74.6, "HSE06": -22.5, "methods_agree_on_the_sign": "no"}, "best-oriented polar": {"r²SCAN+rVV10": 0.0, "r²SCAN": 0.0, "PBEsol": 0.0, "LDA": 0.0, "HSE06": 0.0, "methods_agree_on_the_sign": "too close to tell"}}, "lowest_of_these": {"r²SCAN+rVV10": "monoclinic", "r²SCAN": "monoclinic", "PBEsol": "monoclinic", "LDA": "monoclinic", "HSE06": "monoclinic"}, "changes": {"from": "HfO2, as a (111) film at 0% biaxial strain", "the monoclinic (P2₁/c) phase's energy over that of the polar phase in the film's named orientation, in meV per formula unit": {"methods_agree_on_the_sign": "yes", "note": "In the other case a cell that this rests on has partly collapsed towards another phase or variant."}, "the antipolar orthorhombic (Pbca) phase's energy over that of the polar phase in the film's named orientation, in meV per formula unit": {"r²SCAN+rVV10": 18.3, "r²SCAN": 21.3, "PBEsol": 16.7, "LDA": 14.6, "HSE06": 19.8, "methods_agree_on_the_sign": "yes"}, "the best-oriented polar phase's energy over that of the polar phase in the film's named orientation, in meV per formula unit": {"r²SCAN+rVV10": 0.0, "r²SCAN": 0.0, "PBEsol": 0.0, "LDA": 0.0, "HSE06": 0.0, "methods_agree_on_the_sign": "too close to tell"}, "the polar phase's gap, in eV": {"r²SCAN+rVV10": -0.06, "r²SCAN": -0.03, "PBEsol": -0.04, "LDA": -0.08, "HSE06": -0.05, "methods_agree_on_the_sign": "too close to tell"}, "the polar phase's last filled and first empty levels, in eV": {"HSE06": [0.0, -0.06]}}, "phases": {"polar orthorhombic (Pca2₁)": {"search": "PET-MAD relaxed 1 start, of which 1 kept this phase, and r²SCAN+rVV10 refined 1.", "r²SCAN+rVV10": {"a_b_c_A": [5.307, 5.083, 5.091], "angles_deg": [92.2, 92.0, 91.9], "volume_per_cation_site_A3": 34.27, "by_element": {"Hf": {"coordination": 6.6, "bond_A": 2.142, "bader_charge_e": 2.74}, "O": {"coordination": 3.3, "bond_A": 2.143, "bader_charge_e": -1.37}}, "mean_anion_shifts_from_fluorite_A": {"tetragonal_along_a": 0.37, "polar_along_c": 0.247, "antipolar_along_c": 0.257}, "mean_stress_in_the_plane_GPa": 9.4}, "r²SCAN": {"a_b_c_A": [5.326, 5.095, 5.105], "angles_deg": [92.2, 92.0, 91.8]}, "PBEsol": {"a_b_c_A": [5.303, 5.082, 5.088], "angles_deg": [92.2, 92.1, 91.9]}, "LDA": {"a_b_c_A": [5.253, 5.041, 5.044], "angles_deg": [92.2, 92.1, 91.9]}, "gap_eV": {"r²SCAN+rVV10": 4.92, "r²SCAN": 4.95, "PBEsol": 4.34, "LDA": 4.29, "HSE06": 6.09}}, "monoclinic (P2₁/c)": {"search": "PET-MAD relaxed 3 starts, of which 3 kept this phase, and r²SCAN+rVV10 refined 2.", "r²SCAN+rVV10": {"a_b_c_A": [5.123, 5.321, 4.956], "angles_deg": [90.9, 95.9, 91.3], "volume_per_cation_site_A3": 33.58, "by_element": {"Hf": {"coordination": 6.7, "bond_A": 2.129, "bader_charge_e": 2.72}, "O": {"coordination": 3.4, "bond_A": 2.127, "bader_charge_e": -1.36}}, "mean_stress_in_the_plane_GPa": 0.6}, "r²SCAN": {"a_b_c_A": [5.145, 5.329, 4.971], "angles_deg": [91.0, 95.8, 91.2]}, "PBEsol": {"a_b_c_A": [5.122, 5.323, 4.951], "angles_deg": [90.9, 95.9, 91.2]}, "LDA": {"a_b_c_A": [5.072, 5.284, 4.908], "angles_deg": [90.9, 96.0, 91.2]}, "gap_eV": {"r²SCAN+rVV10": 4.76, "r²SCAN": 4.77, "PBEsol": 4.15, "LDA": 4.12, "HSE06": 5.9}, "last_filled_and_first_empty_levels'_shifts_from_the_polar_phase_eV": {"HSE06": [-0.15, -0.34]}}, "antipolar orthorhombic (Pbca)": {"search": "PET-MAD relaxed 6 starts, of which 6 kept this phase, and r²SCAN+rVV10 refined 3.", "r²SCAN+rVV10": {"a_b_c_A": [5.286, 5.07, 5.104], "angles_deg": [92.2, 92.1, 92.2], "volume_per_cation_site_A3": 34.12, "by_element": {"Hf": {"coordination": 6.8, "bond_A": 2.155, "bader_charge_e": 2.74}, "O": {"coordination": 3.4, "bond_A": 2.154, "bader_charge_e": -1.37}}, "mean_stress_in_the_plane_GPa": 11.9}, "r²SCAN": {"a_b_c_A": [5.298, 5.084, 5.119], "angles_deg": [92.1, 92.2, 92.3]}, "PBEsol": {"a_b_c_A": [5.284, 5.069, 5.1], "angles_deg": [92.2, 92.2, 92.2]}, "LDA": {"a_b_c_A": [5.24, 5.027, 5.055], "angles_deg": [92.2, 92.1, 92.2]}, "gap_eV": {"r²SCAN+rVV10": 4.66, "r²SCAN": 4.66, "PBEsol": 4.07, "LDA": 4.06, "HSE06": 5.82}, "last_filled_and_first_empty_levels'_shifts_from_the_polar_phase_eV": {"HSE06": [-0.04, -0.31]}}, "tetragonal (P4₂/nmc)": {"search": "PET-MAD relaxed 2 starts, of which 0 kept this phase, and r²SCAN+rVV10 refined 1.", "not_found": "In r²SCAN+rVV10 it distorted past our own limits for counting it as that phase. It ended 0.34 Å rms from the pure tetragonal phase, with 0 atoms over 0.7 Å from its sites, and 43% of the way to the polar phase. That end lies at +15.0 meV per formula unit from the polar phase."}, "non-polar orthorhombic (Pbcn)": {"search": "PET-MAD relaxed 2 starts, of which 2 kept this phase, and r²SCAN+rVV10 refined 1.", "r²SCAN+rVV10": {"a_b_c_A": [5.571, 5.002, 5.204], "angles_deg": [91.8, 87.9, 89.7], "volume_per_cation_site_A3": 36.21, "by_element": {"Hf": {"coordination": 5.8, "bond_A": 2.086, "bader_charge_e": 2.74}, "O": {"coordination": 2.9, "bond_A": 2.086, "bader_charge_e": -1.37}}, "mean_stress_in_the_plane_GPa": 1.9}, "r²SCAN": {"a_b_c_A": [5.591, 5.01, 5.222], "angles_deg": [91.8, 87.9, 89.7]}, "PBEsol": {"a_b_c_A": [5.572, 5.003, 5.201], "angles_deg": [91.8, 87.9, 89.6]}, "LDA": {"a_b_c_A": [5.515, 4.968, 5.151], "angles_deg": [91.8, 88.0, 89.7]}, "gap_eV": {"r²SCAN+rVV10": 5.32, "r²SCAN": 5.29, "PBEsol": 4.68, "LDA": 4.72, "HSE06": 6.47}, "last_filled_and_first_empty_levels'_shifts_from_the_polar_phase_eV": {"HSE06": [-0.33, 0.06]}}, "best-oriented polar": {"search": "PET-MAD relaxed 4 starts, of which 4 kept this phase, and r²SCAN+rVV10 refined 2.", "r²SCAN+rVV10": {"a_b_c_A": [5.307, 5.083, 5.091], "angles_deg": [92.2, 92.0, 91.9], "volume_per_cation_site_A3": 34.27, "by_element": {"Hf": {"coordination": 6.6, "bond_A": 2.142, "bader_charge_e": 2.74}, "O": {"coordination": 3.3, "bond_A": 2.143, "bader_charge_e": -1.37}}, "mean_stress_in_the_plane_GPa": 9.4}, "r²SCAN": {"a_b_c_A": [5.326, 5.095, 5.105], "angles_deg": [92.2, 92.0, 91.8]}, "PBEsol": {"a_b_c_A": [5.303, 5.082, 5.088], "angles_deg": [92.2, 92.1, 91.9]}, "LDA": {"a_b_c_A": [5.253, 5.041, 5.044], "angles_deg": [92.2, 92.1, 91.9]}, "gap_eV": {"r²SCAN+rVV10": 4.92, "r²SCAN": 4.95, "PBEsol": 4.34, "LDA": 4.29, "HSE06": 6.09}, "last_filled_and_first_empty_levels'_shifts_from_the_polar_phase_eV": {"HSE06": [0.0, 0.0]}}}, "r²SCAN+rVV10_structure_of_the_polar_phase": {"cell_A": [[10.611, -0.176, -0.209], [-0.165, 10.163, -0.209], [-0.165, -0.176, 10.18]], "fractional_positions": {"Hf": "0.0163 0.0107 0.9993; 0.0163 0.0107 0.4993; 0.9853 0.2435 0.2530; 0.9852 0.2435 0.7530; 0.0163 0.5107 0.9993; 0.0163 0.5107 0.4993; 0.9853 0.7435 0.2530; 0.9853 0.7435 0.7530; 0.2328 0.0040 0.2490; 0.2328 0.0040 0.7490; 0.2656 0.2418 0.9986; 0.2656 0.2418 0.4986; 0.2329 0.5040 0.2490; 0.2328 0.5040 0.7490; 0.2656 0.7418 0.9986; 0.2656 0.7418 0.4986; 0.5163 0.0107 0.9993; 0.5163 0.0107 0.4993; 0.4853 0.2435 0.2530; 0.4852 0.2435 0.7530; 0.5163 0.5107 0.9993; 0.5163 0.5107 0.4993; 0.4852 0.7435 0.2530; 0.4853 0.7435 0.7530; 0.7328 0.0040 0.2490; 0.7329 0.0040 0.7490; 0.7656 0.2418 0.9986; 0.7656 0.2418 0.4986; 0.7328 0.5040 0.2490; 0.7328 0.5040 0.7490; 0.7656 0.7418 0.9986; 0.7656 0.7418 0.4986", "O": "0.1418 0.1390 0.1245; 0.1129 0.1397 0.3736; 0.1417 0.1391 0.6245; 0.1129 0.1397 0.8736; 0.0664 0.4040 0.1718; 0.1798 0.4044 0.4235; 0.0664 0.4040 0.6718; 0.1798 0.4044 0.9235; 0.1417 0.6391 0.1245; 0.1129 0.6397 0.3736; 0.1417 0.6390 0.6245; 0.1129 0.6397 0.8736; 0.0664 0.9040 0.1718; 0.1798 0.9044 0.4235; 0.0664 0.9040 0.6718; 0.1798 0.9044 0.9235; 0.3899 0.1082 0.1234; 0.3637 0.1063 0.3747; 0.3899 0.1082 0.6234; 0.3637 0.1063 0.8747; 0.3185 0.3424 0.1768; 0.4289 0.3420 0.4257; 0.3185 0.3424 0.6768; 0.4289 0.3420 0.9257; 0.3899 0.6082 0.1234; 0.3637 0.6063 0.3747; 0.3899 0.6082 0.6234; 0.3637 0.6063 0.8747; 0.3185 0.8424 0.1768; 0.4289 0.8420 0.4257; 0.3185 0.8424 0.6768; 0.4289 0.8420 0.9257; 0.6418 0.1390 0.1245; 0.6129 0.1397 0.3736; 0.6417 0.1391 0.6245; 0.6129 0.1397 0.8736; 0.5664 0.4040 0.1718; 0.6798 0.4044 0.4235; 0.5664 0.4040 0.6718; 0.6798 0.4044 0.9235; 0.6417 0.6391 0.1245; 0.6129 0.6397 0.3736; 0.6417 0.6390 0.6245; 0.6129 0.6397 0.8736; 0.5664 0.9040 0.1718; 0.6798 0.9044 0.4235; 0.5664 0.9040 0.6718; 0.6798 0.9044 0.9235; 0.8899 0.1082 0.1234; 0.8637 0.1063 0.3747; 0.8899 0.1082 0.6234; 0.8637 0.1063 0.8747; 0.8185 0.3424 0.1768; 0.9289 0.3420 0.4257; 0.8185 0.3424 0.6768; 0.9289 0.3420 0.9257; 0.8899 0.6082 0.1234; 0.8637 0.6063 0.3747; 0.8899 0.6082 0.6234; 0.8637 0.6063 0.8747; 0.8185 0.8424 0.1768; 0.9289 0.8420 0.4257; 0.8185 0.8424 0.6768; 0.9289 0.8420 0.9257"}}, "run_times": ["one phase's search with PET-MAD, and its r²SCAN+rVV10 relaxations in our DFT code, 5 runs (96 atoms): 79 to 106 s each on 4 vCPUs (AMD EPYC).", "tighter r²SCAN+rVV10 relaxations of the phases in our DFT code, 6 runs (96 atoms): 50 to 613 s each on 8 vCPUs (AMD EPYC, Intel Xeon).", "one phase's r²SCAN+rVV10 relaxations in our DFT code as a clamped film, with starts and steps from PET-MAD, 6 runs (96 atoms): 83 to 276 s each on 4 vCPUs (AMD EPYC).", "r²SCAN+rVV10 single points in our DFT code, with a search for lower electronic states and Bader charges (96 atoms): 1,595 s on 8 vCPUs (AMD EPYC).", "the phases, bands and saddle relaxed again in r²SCAN, in our DFT code, with steps from PET-MAD (96 atoms): 2,843 s on 4 vCPUs (AMD EPYC).", "tighter r²SCAN relaxations of the phases in our DFT code (96 atoms): 200 s on 8 vCPUs (AMD EPYC).", "r²SCAN single points in our DFT code, with a search for lower electronic states (96 atoms): 616 s on 8 vCPUs (AMD EPYC).", "the phases, bands and saddle relaxed again in PBEsol, in our DFT code, with steps from PET-MAD (96 atoms): 1,449 s on 4 vCPUs (AMD EPYC).", "tighter PBEsol relaxations of the phases in our DFT code (96 atoms): 371 s on 8 vCPUs (Intel Xeon).", "PBEsol single points in our DFT code, with a search for lower electronic states (96 atoms): 237 s on 8 vCPUs (AMD EPYC).", "the phases, bands and saddle relaxed again in LDA, in our DFT code, with steps from PET-MAD (96 atoms): 2,052 s on 4 vCPUs (AMD EPYC).", "tighter LDA relaxations of the phases in our DFT code (96 atoms): 710 s on 8 vCPUs (Intel Xeon).", "LDA single points in our DFT code, with a search for lower electronic states (96 atoms): 154 s on 8 vCPUs (AMD EPYC).", "HSE06 single points in our DFT code, with a search for lower electronic states (96 atoms): 87 s on one H200.", "HSE06 single points in our DFT code, with a search for lower electronic states (96 atoms): 95 s on one H100."]}